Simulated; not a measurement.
{"formula": "Cu3(PO4)2", "space_group": "P2_1/c", "property": "altermagnetism and spin splitting", "method": {"name": "r²SCAN+U (U = 3 eV on Cu)", "program": "dft", "known_error": "Its classing of a given order agreed with a second analysis for all 137 antiferromagnets in our tests, and r²SCAN overstated the largest splitting by 40% in the one metal that we set against photoemission (Yang et al., arXiv:2405.12575)."}, "notes": ["These values belong to the calculated collinear order, which may well not be the real one, and another order would have others.", "The remaining notes are on the crystal's structure and ground state.", "In our tests on ten oxides and oxychlorides of divalent Cu, the gap in r²SCAN with a U missed measured ones by 0.4 eV on average, and was from 1.0 too narrow to 0.4 too wide.", "r²SCAN+U can choose the wrong magnetic order, or give one to a crystal that really has none."], "caution": "The crystal's structure or ground state is in some doubt; see the notes after the results.", "values": {"is_altermagnet": true, "largest_spin_moment_within_a_sphere_μB": 0.75, "wave_type": "d", "mean_splitting_in_the_top_1_eV_of_filled_states_eV": 0.021, "mean_splitting_in_the_bottom_1_eV_of_empty_states_eV": 0.014, "largest_splitting_in_those_filled_states_eV": 0.14, "is_clearly_below_other_sorts_of_order": false, "best_other_order_less_best_altermagnet_meV_per_magnetic_atom": 0.3}, "measured": ["Measured on Cu3(PO4)2 (P-1): ordered moment 0.68 μB (for Cu)."], "structure": {"cell": {"a": 5.244, "b": 11.342, "c": 4.952, "beta": 111.72}, "sites": [["Cu", "2a", 0, 0, 0], ["Cu", "4e", 0.3691, 0.1577, 0.7397], ["P", "4e", 0.2439, 0.6166, 0.1123], ["O", "4e", 0.0142, 0.1847, 0.4228], ["O", "4e", 0.2394, -0.0001, 0.7816], ["O", "4e", 0.2792, 0.5841, 0.8245], ["O", "4e", 0.5052, 0.6836, 0.3093]], "relaxed_in": "r²SCAN+U (U = 3 eV on Cu)", "starting_structure": "a guess, made by putting other elements into another crystal's structure, and relaxing or resizing it with learned potentials"}, "ground_state": {"method": "r²SCAN+U", "program": "dft", "energy_above_hull_meV_per_atom": 6, "magnetic_order": "antiferromagnetic", "kind_of_order_is_decided_in_this_method": false}, "notes_on_the_results": {"notes": ["In the calculated order, spins are opposed in all of the Cu1–Cu2 pairs at 3.23 Å and in all of the Cu2–Cu2 pairs at 3.24 Å. An element's sites are numbered as they come in the structure. The real crystal's pattern can be another.", "It is an altermagnet, of d-wave type. No translation or inversion takes one spin's atoms to the other's, but a twofold screw rotation does. So the two spins' bands are split, with a sign that changes across two surfaces through Γ. Of the orders that were searched, the best that isn't an altermagnet lies within 0.5 meV per Cu of it, which is too close to rank. An order that alternates from cell to cell is no altermagnet. For each of the 7 distinct ways to double the cell, the one that is most like this order was also run, with no atom moved from this order's own relaxed structure. The lowest of those, which alternates across the (001) planes, lies 1.4 meV per Cu higher. The energy that is given for the best other order counts the lowest of the doubled cells too.", "The splittings leave out spin–orbit coupling, and are between each band and the same band of the other spin at its k-point. A mean splitting is over a mesh of 251 k-points that is skewed to keep off the planes where symmetry allows no splitting. The largest splitting found in the top 1 eV of the filled states is 0.14 eV, between −0.44 and −0.30 eV from the valence top, at a point near k = (0.24, 0.17, −0.1). Bands are paired in order of energy, which understates a splitting where they cross. Here k is in the reciprocal axes of the conventional cell.", "The remaining notes are on the crystal's structure and ground state.", "The crystal lies 6 meV per atom above another structure of this formula, one from the Materials Project in space group P-1.", "The magnetic order is undecided, since the lowest states are too close to rank with confidence.", "The gap depends on the order: in r²SCAN+U and on the same k-points, another state, with a net moment of 1.0 μB per formula unit, has a gap that is 0.16 eV narrower."]}, "run_times": {"this_property": ["r²SCAN+U single point with band energies (26 atoms, 140 k-points, bands at 125 k-points, spin-polarised): 57 s on 16 vCPUs (AMD EPYC).", "r²SCAN+U single point, 8 runs (spin-polarised): from 17 s (26 atoms, 80 k-points) to 72 s (52 atoms, 40 k-points) on 16 vCPUs (AMD EPYC), summing to 7.1 min.", "Together these used 2.1 vCPU-hours."]}}